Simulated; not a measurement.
{"series": "Single impacts of Ar on α-cristobalite SiO₂(101) with 4.9 Si–H per nm², along the normal, aimed at a point 0.1 Å from the highest Si atom", "what_changes": "the impact's energy", "about": "These values are gathered from the members' own records, and the series may have further members that aren't given here. A pair of members is compared in the methods that have both. The methods disagree on it if two put it in opposite orders, each by more than any stated margin, and it's otherwise too close to tell if one is within that margin. Signs are counted likewise. A percentage is null where the mean size is within the margin. Agreement between methods doesn't show that they're right.", "quantities": [{"quantity": "the share of its energy that the projectile takes away, in %", "methods_and_checks": ["Each value is from one trajectory of a neutral atom into a slab at rest, by Born–Oppenheimer dynamics in VASP in the functional that is named. It hasn't been checked against measurements. The periodic cells are small, which can change what leaves and the damage. Such cells were tested against much larger ones with Ar, on a learned potential. Where either cell lost an atom off its top, both lost as many in about 70%. The counts of broken bonds differed by 28% of their mean. Bonds are judged by distance."], "members": [{"member": "25 eV", "note": "In r²SCAN: The Ar is reflected, and keeps 1.22 eV (4.9% of its energy). Nothing else leaves within 347 fs. No bond is left broken or new. Its own record lists a doubt.", "r²SCAN": 4.9}, {"member": "50 eV", "note": "In r²SCAN: The Ar is reflected, and keeps 1.00 eV (2.0% of its energy). Nothing else leaves within 374 fs. Once relaxed, atoms of the slab that have moved by over 1 Å: 5 Si, 13 O and 3 H (the deepest began 5.5 Å beneath the host's top), of which 5 took a like atom's place. The furthest move is 5.99 Å. Bonds between its remaining atoms that are broken: 6 Si–O and 1 Si–H. New ones: 6 Si–O and 1 Si–H (1.47 to 1.76 Å). Its own record lists a doubt.", "r²SCAN": 2.0}]}, {"quantity": "the projectile's greatest depth beneath the host's highest atom, in Å", "methods_and_checks": ["Each value is from one trajectory of a neutral atom into a slab at rest, by Born–Oppenheimer dynamics in VASP in the functional that is named. It hasn't been checked against measurements."], "members": [{"member": "25 eV", "note": "Its own record lists a doubt.", "r²SCAN": -1.01}, {"member": "50 eV", "note": "Its own record lists a doubt.", "r²SCAN": -0.76}]}, {"quantity": "the greatest kinetic energy of any of the slab's atoms, in eV", "methods_and_checks": ["Each value is from one trajectory of a neutral atom into a slab at rest, by Born–Oppenheimer dynamics in VASP in the functional that is named. It hasn't been checked against measurements."], "members": [{"member": "25 eV", "note": "Its own record lists a doubt.", "r²SCAN": 8.08}, {"member": "50 eV", "note": "Its own record lists a doubt.", "r²SCAN": 24.26}]}, {"quantity": "the potential energy at the step with the greatest force on the projectile, in eV", "methods_and_checks": ["Single points in VASP on structures from one r²SCAN trajectory for each member, counted from the slab at rest and the projectile far away. All the methods share those structures, and what an impact leaves is partly chance, so their agreement doesn't make a jump between members a trend. No such energy has been checked against a measurement."], "members": [{"member": "25 eV", "note": "Its own record lists a doubt.", "r²SCAN": 13.55, "r²SCAN+rVV10": 13.39, "PBEsol": 12.97, "RPBE": 14.2, "HSE06": 13.61}, {"member": "50 eV", "note": "Its own record lists a doubt.", "r²SCAN": 24.23, "r²SCAN+rVV10": 24.07, "PBEsol": 23.45, "RPBE": 24.96}], "agreement": {"margin": 0.2, "all methods": {"on_each_member's_sign": {"agree": 2, "disagree": 0}, "on_each_pair's_order": {"agree": 1, "disagree": 0}}, "r²SCAN+rVV10 against r²SCAN": {"on_each_member's_sign": {"agree": 2, "disagree": 0}, "on_each_pair's_order": {"agree": 1, "disagree": 0}, "mean_difference": -0.16, "mean_absolute_difference_as_percent_of_the_mean_size": 0.8, "mean_absolute_difference_in_changes_between_members_as_percent_of_their_mean_size": 0.0}, "PBEsol against r²SCAN": {"on_each_member's_sign": {"agree": 2, "disagree": 0}, "on_each_pair's_order": {"agree": 1, "disagree": 0}, "mean_difference": -0.68, "mean_absolute_difference_as_percent_of_the_mean_size": 3.6, "mean_absolute_difference_in_changes_between_members_as_percent_of_their_mean_size": 1.9}, "RPBE against r²SCAN": {"on_each_member's_sign": {"agree": 2, "disagree": 0}, "on_each_pair's_order": {"agree": 1, "disagree": 0}, "mean_difference": 0.69, "mean_absolute_difference_as_percent_of_the_mean_size": 3.7, "mean_absolute_difference_in_changes_between_members_as_percent_of_their_mean_size": 0.7}}}]}